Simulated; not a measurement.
{"formula": "SrPd2Al2", "space_group": "I4/mmm", "property": "electric field gradients and quadrupole couplings", "method": {"name": "r²SCAN", "program": "our DFT code", "known_error": "In our tests on 74 crystals, 83 quadrupole couplings of various elements lay typically 10% from the measured ones, and within 25% four times in five, though small ones can be far off."}, "notes": ["The gradients are for atoms at rest. Vzz is the tensor's principal value of largest size. A coupling is the size of eQVzz/h, for the isotope's tabulated quadrupole moment Q (Stone, IAEA, INDC(NDS)-0833, 2021).", "The gradient at Pd is what is left of large parts that cancel. In our repeats of gradients over 0.3 × 10²¹ V/m² that passed our other checks, our DFT code's and VASP's sizes differed by over a quarter at 3 of 36 sites of Pd and 12 of 55 of Pt."], "caution": "Some of these results are doubtful; see the notes after them.", "structure": {"cell": {"a": 4.207, "c": 11.409}, "sites": [["Sr", "2a", 0, 0, 0], ["Pd", "4e", 0, 0, 0.3732], ["Al", "4d", 0, 0.5, 0.25]], "relaxed_in": "r²SCAN", "starting_structure": "a calculated one, made by putting other elements into a structure from the Materials Project or the Crystallography Open Database and relaxing it with the learned potential PET-OMat"}, "values": {"sites": {"Sr": {"Vzz_1e21_V_per_m2": 3.67, "asymmetry": 0.0, "isotope": "87Sr", "quadrupole_coupling_size_MHz": 27.1, "highest_NQR_line_MHz": 4.51}, "Pd": {"Vzz_1e21_V_per_m2": -2.83, "asymmetry": 0.0, "isotope": "105Pd", "quadrupole_coupling_size_MHz": 45.2, "highest_NQR_line_MHz": 13.6}, "Al": {"Vzz_1e21_V_per_m2": -0.62, "asymmetry": 0.0, "Vzz_axis": "along c", "isotope": "27Al", "quadrupole_coupling_size_MHz": 2.2, "highest_NQR_line_MHz": 0.661}}}, "ground_state": {"method": "r²SCAN", "program": "our DFT code", "energy_above_hull_meV_per_atom": 32, "magnetic_order": "none"}, "notes_on_the_results": {"notes": ["By Löwdin's projections, Al's p orbital along the axis of Vzz holds 0.79 electrons, and the two across it 0.66 each on average. These counts move charge from anions to cations, so they compare only between sites with like neighbours, and to about 0.03 electron. In our tests an imbalance of under 0.2 electron followed the gradient poorly.", "At Sr and Pd, a coarser mesh of k-points may change the gradient by up to a quarter, or by 0.04 × 10²¹ V/m² where it is small.", "The remaining notes are on the crystal's structure and ground state.", "Another structure of this formula, one from Alexandria in space group P4/nmm, lies 18 meV per atom below the crystal."]}, "run_times": {"this_property": ["Our DFT code, r²SCAN single point with electric field gradients, 2 runs (5 atoms): 17 s (1,944 k-points) and 29 s (4,000 k-points) on 4 vCPUs (Intel Xeon).", "Our DFT code, r²SCAN single point (5 atoms, 864 k-points): 13 s on 4 vCPUs (Intel Xeon).", "Together these used 3.9 vCPU-minutes."]}}